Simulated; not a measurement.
{"formula": "La12Cu10O31", "space_group": "C2", "property": "relaxed structure and formation energy", "method": {"name": "r²SCAN", "program": "dft", "known_error": "On oxides and halides in our tests, it missed measured formation enthalpies by 0.07 eV per atom and volumes by 1% on average. Its competing phases and elements may have used any of our builds. Put on one zero, their energies agreed within 0.13 meV per atom in nine of ten, but about one magnetic run in fifty ended in another state."}, "notes": ["The hull is built from a list of measured and predicted phases of these elements, in the same method. Most of those were relaxed by a learned potential and then loosely by DFT, which in a few left the potential's cell as it was.", "In our tests the cohesive energies of 22 transition metals missed by 0.4 eV per atom on average, and a compound carries its elements' errors in proportion.", "The states at the Fermi level are averaged over about 0.1 eV.", "A label such as La1 counts that element's sites, in the structure's order.", "The formation energy is relative to double hcp La, fcc Cu and O₂ molecules.", "Without a U, r²SCAN can turn an insulating oxide or halide with moments into a metal.", "r²SCAN can give a metal moments that are too large, or that the real one lacks, and can choose the wrong order."], "caution": "Some of these results are doubtful; see the notes after them.", "structure": {"cell": {"a": 6.703, "b": 11.43, "c": 19.933, "beta": 81.99}, "sites": [["La", "4c", -0.0514, 0.0043, 0.1332], ["La", "4c", -0.0514, 0.3367, 0.1333], ["La", "4c", -0.0515, 0.6707, 0.1301], ["La", "4c", 0.1513, 0.68, 0.6336], ["La", "4c", -0.138, 1, 0.4209], ["La", "4c", -0.1531, 0.3477, 0.418], ["Cu", "2a", 0, 0.1707, 0], ["Cu", "2b", -0.5, 0.1845, 0.5], ["Cu", "4c", 0.1183, 0.1701, 0.7333], ["Cu", "4c", 0.3518, 0.9158, 0.7344], ["Cu", "4c", 0.3466, 0.4311, 0.734], ["Cu", "4c", 0.25, 0.9206, 0], ["O", "2a", 0, 0.0006, 0], ["O", "2a", 0, 0.3406, 0], ["O", "2b", 0, -0.1566, 0.5], ["O", "4c", -0.1036, 0.3381, 0.263], ["O", "4c", -0.1055, 1.0037, 0.2626], ["O", "4c", 0.2749, 0.544, 0.5454], ["O", "4c", 0.0223, 0.1679, 0.3378], ["O", "4c", 0.2369, 0.5088, 0.8133], ["O", "4c", 0.3475, 0.1691, 0.5779], ["O", "4c", 0.2362, 0.832, 0.8116], ["O", "4c", 0.1396, 0.8366, 0.0781], ["O", "4c", 0.1398, 0.5043, 0.0782], ["O", "4c", 0.0525, 0.8598, 0.3434], ["O", "4c", 0.1382, 0.1707, 0.0786], ["O", "4c", 0.252, 0.1712, 0.8106], ["O", "4c", 0.3308, 0.8283, 0.5604], ["O", "4c", 0.0343, 0.4975, 0.3374]], "relaxed_in": "r²SCAN", "before_relaxation": {"source": "a calculated one from the Materials Project", "space_group": "C2", "cell": {"a": 6.673, "b": 11.638, "c": 20.684, "beta": 90.12}, "sites": [["La", "4c", 0.0003, 0, 0.129], ["La", "4c", 0.0001, 0.333, 0.129], ["La", "4c", 0.0005, 0.6664, 0.1297], ["La", "4c", 0.0029, 0.6681, 0.6175], ["La", "4c", 0.0069, 0.993, 0.3863], ["La", "4c", 0.0085, 0.3417, 0.3825], ["Cu", "2a", 0, 0.1664, 0], ["Cu", "2b", 0, 0.1612, 0.5], ["Cu", "4c", 0.0053, 0.1654, 0.7436], ["Cu", "4c", 0.2447, 0.9147, 0.7444], ["Cu", "4c", 0.2474, 0.4179, 0.7441], ["Cu", "4c", 0.2497, 0.9167, 0], ["O", "2a", 0, 0.0009, 0], ["O", "2a", 0, 0.3322, 0], ["O", "2b", 0, 0.0075, 0.5], ["O", "4c", 0.0017, 0.3323, 0.256], ["O", "4c", 0.0018, 0.9994, 0.2542], ["O", "4c", 0.15, 0.5072, 0.5779], ["O", "4c", 0.1596, 0.1643, 0.3284], ["O", "4c", 0.162, 0.5006, 0.8197], ["O", "4c", 0.1631, 0.1764, 0.5682], ["O", "4c", 0.1637, 0.8313, 0.82], ["O", "4c", 0.1645, 0.8335, 0.0761], ["O", "4c", 0.1655, 0.5, 0.0762], ["O", "4c", 0.1663, 0.8334, 0.3277], ["O", "4c", 0.1666, 0.1662, 0.0767], ["O", "4c", 0.1709, 0.1667, 0.8198], ["O", "4c", 0.1727, 0.8211, 0.5742], ["O", "4c", 0.1755, 0.5009, 0.3272]]}}, "values": {"formation_energy_eV_per_atom": -2.365, "energy_above_hull_meV_per_atom": 88, "cohesive_energy_eV_per_atom": 5.65, "band_gap_eV": 0.0, "states_at_fermi_level_per_eV_per_atom": 0.12, "unenhanced_sommerfeld_coefficient_mJ_per_K2_per_mol_of_atoms": 0.27, "density_g_per_cm3": 6.14, "volume_Å3_per_atom": 14.27, "magnetic_order": "ferrimagnetic", "kind_of_order_is_decided_in_this_method": false, "net_moment_μB_per_formula_unit": 0.08, "dimensions_of_bonding": 3, "is_polar": true, "nearest_neighbours_Å": {"Cu–O": 1.75, "La–O": 2.27}, "neighbours": {"La1 and La2": "8 O at 2.45 to 2.63 Å", "La3": "6 O at 2.42 to 2.47 Å [LaO₆ octahedron, angles 78 to 104°]", "La4": "6 O at 2.34 to 2.47 Å and 1 Cu at 2.98 Å", "La5 and La6": "8 O at 2.27 to 2.93 Å [1 more O at 3.06 to 3.13 Å]", "Cu1": "4 O (2 at 1.93 and 2 at 1.94 Å) [CuO₄ square]", "Cu2": "5 O (2 at 1.75, 1 at 1.82 and 2 at 2.69 Å) and 2 La at 2.98 Å [2 more O at 3.13 Å]", "Cu3, Cu4, Cu5 and Cu6": "4 O at 1.79 to 1.94 Å [CuO₄ square]", "O1 and O2": "3 Cu at 1.91 to 1.94 Å and 2 La at 2.63 Å", "O3": "1 Cu at 1.82 Å and 4 La (2 at 2.64 and 2 at 2.65 Å)", "O4 and O5": "3 Cu at 1.91 to 1.94 Å and 1 La at 2.55 to 2.56 Å", "O6": "4 La at 2.41 to 2.66 Å and 1 Cu at 2.69 Å", "O7": "1 Cu at 1.81 Å and 3 La (1 at 2.34, 1 at 2.66 and 1 at 2.76 Å)", "O8, O9, O10, O11, O12, O13, O14 and O15": "1 Cu at 1.75 to 1.93 Å and 3 La at 2.39 to 2.63 Å", "O16": "4 La (3 at 2.27 to 2.44 and 1 at 2.83 Å)", "O17": "1 Cu at 1.79 Å and 3 La (1 at 2.46, 1 at 2.55 and 1 at 2.93 Å)"}, "shortest_distances_of_other_pairs_Å": {"Cu–Cu": 3.28, "La–La": 3.68}, "lowest_mixture_of_other_formulas": [{"formula": "LaCuO3", "space_group": "R-3c", "share_of_atoms": 0.472, "formation_energy_eV_per_atom": -2.266, "structure_is_from": "the Materials Project"}, {"formula": "La2CuO4", "space_group": "I4/mmm", "share_of_atoms": 0.396, "formation_energy_eV_per_atom": -2.874, "structure_is_from": "the Materials Project"}, {"formula": "LaCu2O4", "space_group": "C2/c", "share_of_atoms": 0.132, "formation_energy_eV_per_atom": -1.852, "structure_is_from": "the Materials Project"}], "energy_above_that_mixture_meV_per_atom": 88}, "notes_on_the_results": {"notes": ["DFT reaches this structure both by itself and after a learned potential has taken the relaxation's first steps. No distortion of lower symmetry was looked for, except any that an order of spins or orbitals brings, so the crystal may be unstable against one.", "Another order lies about as low in the rougher runs, and the net moment is small, so the kind of order isn't decided.", "The crystal's relaxation moved far from the starting structure.", "Through its 6 to 8 O, each La shares faces with 0 to 3 La, edges with 5 to 6 La and 0 to 6 Cu, and corners with 0 to 2 La and 0 to 6 Cu. Through their 4 O, Cu1 and Cu6 each share edges with 4 La, and corners with 2 La and 4 Cu (Cu–O–Cu 119 to 123°). Through its 5 O, Cu2 shares edges with 6 La, and corners with 6 La. Through their 4 O, Cu3 to Cu5 each share edges with 2 La, and corners with 4 La and 4 Cu (Cu–O–Cu 118 to 123°)."]}, "run_times": {"relaxation_and_ground_state": ["The learned potential PET-MAD, first guess at the structure, which DFT may not use (53 atoms): 25 s on 4 vCPUs (AMD EPYC).", "r²SCAN single point, 31 runs: from 34 s (53 atoms, 45 k-points, light settings) to 5.6 min (106 atoms, 72 k-points, spin-polarised) on 16 vCPUs, summing to 73 min.", "r²SCAN relaxation, 5 runs (53 atoms): from 54 s (24 k-points, spin-polarised, 2 steps) to 7.5 min (60 k-points, spin-polarised, 16 steps) on 16 vCPUs (AMD EPYC), summing to 16 min.", "r²SCAN single point with band energies (53 atoms, 144 k-points, bands at 107 k-points, spin-polarised): 8.0 min on 16 vCPUs (AMD EPYC).", "Together these used 26 vCPU-hours."]}}